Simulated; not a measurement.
{"formula": "BiInTeO6", "space_group": "P-31c", "property": "electric field gradients and quadrupole couplings", "method": {"name": "r²SCAN", "program": "dft", "known_error": "In our tests on 74 crystals, 83 quadrupole couplings of various elements lay typically 10% from the measured ones, and within 25% four times in five, though small ones can be far off."}, "notes": ["The gradients are for atoms at rest. Vzz is the tensor's principal value of largest size. A coupling is the size of eQVzz/h, for the isotope's tabulated quadrupole moment Q (Stone, IAEA, INDC(NDS)-0833, 2021, and for Bi arXiv:2503.19488). The gradients are calculated with harder PAW data than usual, which can change the gradients at elements other than Bi by about a tenth.", "Spin–orbit coupling is left out, which can move the gradients at and beside Bi, In and Te. In our tests it moved some heavy elements' by next to nothing, and Bi's in Bi₂Se₃ by over half.", "The remaining notes are on the crystal's structure and ground state.", "With spin–orbit coupling a gap in r²SCAN is usually too narrow, so it needn't be nearer the real one than the gap without."], "caution": "Some of these results are doubtful; see the notes after them.", "values": {"sites": {"Bi": {"Vzz_1e21_V_per_m2": -5.16, "asymmetry": 0.0, "Vzz_axis": "along c", "isotope": "209Bi", "quadrupole_coupling_size_MHz": 52.6, "highest_NQR_line_MHz": 8.77}, "In": {"Vzz_1e21_V_per_m2": 8.32, "asymmetry": 0.0, "isotope": "115In", "quadrupole_coupling_size_MHz": 155, "highest_NQR_line_MHz": 25.9}, "Te": {"Vzz_1e21_V_per_m2": 2.98, "asymmetry": 0.0}, "O": {"Vzz_1e21_V_per_m2": 10.6, "asymmetry": 0.89, "isotope": "17O", "quadrupole_coupling_size_MHz": 6.54, "highest_NQR_line_MHz": 1.76}}}, "structure": {"cell": {"a": 5.42, "c": 9.764}, "sites": [["Bi", "2b", 0, 0, 0], ["In", "2c", "1/3", "2/3", 0.25], ["Te", "2d", "2/3", "1/3", 0.25], ["O", "12i", 0.0312, 0.378, 0.6386]], "relaxed_in": "r²SCAN", "starting_structure": "a calculated one from the Alexandria database"}, "ground_state": {"method": "r²SCAN", "program": "dft", "energy_above_hull_meV_per_atom": 22, "magnetic_order": "none"}, "notes_on_the_results": {"notes": ["By Löwdin's projections, Bi's p orbital along the axis of Vzz holds 0.49 electrons, and the two across it 0.46 each on average. These counts move charge from anions to cations, so they compare only between sites with like neighbours, and to about 0.03 electron. In our tests an imbalance of under 0.2 electron followed the gradient poorly.", "Where the asymmetry is near 1, Vzz's sign and axis say little.", "The remaining notes are on the crystal's structure and ground state.", "Without spin–orbit coupling, a wide gap in r²SCAN of an oxide of Bi is typically within about 10% of the measured edge of absorption."]}, "run_times": {"this_property": ["r²SCAN single point with electric field gradients (18 atoms, 196 k-points, 800 eV cutoff): 28 s on 4 vCPUs (AMD EPYC).", "r²SCAN single point (18 atoms, 196 k-points): 15 s on 4 vCPUs (AMD EPYC).", "Together these used 2.9 vCPU-minutes."]}}